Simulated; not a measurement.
{"formula": "Zr2SnN", "space_group": "R-3m", "property": "plasma frequency and Fermi velocity", "method": {"name": "r²SCAN", "program": "The DFT code and BoltzTraP2 26.3.1", "known_error": "In our tests on 28 metals, its plasma frequencies missed the measured ones by 13% in the median and were mostly too high, most of all in the magnets Fe and FeSn, at 1.7 and 2.6 times the measured."}, "notes": ["BoltzTraP2 interpolated the bands from 319 irreducible k-points. The sums over the Fermi surface are at 300 K, without spin–orbit coupling. The plasma frequency is Drude's, unscreened. All electrons are taken to have one mean free path λ, which isn't calculated. Correlations that make electrons heavier are left out."], "structure": {"cell": {"a": 3.31, "c": 22.085}, "sites": [["Zr", "6c", 0, 0, 0.2226], ["Sn", "3a", 0, 0, 0], ["N", "3b", 0, 0, 0.5]], "relaxed_in": "r²SCAN", "starting_structure": "a calculated one from the Alexandria database"}, "values": {"plasma_frequency_eV": 5.54, "rms_fermi_velocity_1e5_m_per_s": 6.84, "resistivity_times_mean_free_path_1e-16_ohm_m2": 11.7, "lowest_plasma_frequency_eV": 4.2, "highest_plasma_frequency_eV": 6.1, "resistivity_times_mean_free_path_along_best_axis_1e-16_ohm_m2": 9.86, "resistivity_times_mean_free_path_along_worst_axis_1e-16_ohm_m2": 18.8}, "ground_state": {"method": "r²SCAN", "program": "dft", "energy_above_hull_meV_per_atom": 116, "magnetic_order": "none"}, "notes_on_the_results": {"notes": ["The plasma frequency is 6.10 eV in the ab plane and 4.20 along c, with a root mean square of 5.54. On their own k-mesh, these sums have 0.44 states per eV and atom at the Fermi level.", "The resistivity times λ is 9.86 × 10⁻¹⁶ Ω m² in the ab plane and 18.8 along c, with a harmonic mean of 11.7."]}, "run_times": {"this_property": ["r²SCAN single point with band energies, 3 runs (4 atoms, 722 k-points): from 8 s (bands at 132 k-points) to 12 s (bands at 320 k-points) on 4 vCPUs (Intel Xeon), summing to 31 s.", "BoltzTraP2, band interpolation and Boltzmann transport, 2 runs (4 atoms, 4 bands): 7 s (132 irreducible k-points) and 7 s (319 irreducible k-points) on 4 vCPUs (AMD EPYC).", "Together these used 3.0 vCPU-minutes."]}}